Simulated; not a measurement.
{"step": "Al(CH3)ClI* → AlClI* + CH3*", "face": "Al₃Sc(111)", "about": "Part of a network of reactions for the thermal atomic layer deposition of Al3Sc on itself. The slab was cut from the crystal at rev-vdW-DF2's lattice (a = 4.094 Å), and is 7.3 Å thick, with its lowest 50% of atoms held and Al and Sc outermost. In rev-vdW-DF2 it had the lowest surface energy of 9 endings of 5 low-index faces that aren't polar, each in its smallest cell, at chemical potentials midway between those of the film's equilibria with its two neighbouring solids. In rev-vdW-DF2's tests of this slab with Cl, CO and an adatom, a finer k-mesh than the energies' moved an energy of adsorption by up to 0.03 eV (2.3%), a wider cell (where the site was the same) by 0.04 eV (2.8%), and more held layers by 0.11 eV (7.6%), where the percentages are of those energies' mean size.", "method": "Plane-wave PAW DFT in our DFT code. rev-vdW-DF2 made the structures and vibrations, from starts that learned potentials proposed, and r²SCAN+rVV10, optB88-vdW and RPBE are single points on those structures. optB88-vdW is close kin to rev-vdW-DF2, so their agreement shows little, and RPBE has no dispersion, so it binds large fragments too weakly. A star marks what is adsorbed. Each fragment is alone in its cell on a clean face, where a film that grows is crowded and rough. Energies are electronic, with no zero-point energy unless they say so. The slab is Al48Sc16, with its lowest 32 atoms held, in a cell of 1.16 nm² by 25 Å, with a dipole correction. Its k-mesh is 2×2 shifted for structures and 3×3 shifted for energies, which are extrapolated from a Gaussian smearing of 0.2 eV. Each energy had a search for lower electronic states. rev-vdW-DF2's also tested for a magnet, and the other methods have spin only where it found one. Wavenumbers are with the slab held still, so by the reduced mass the stretch of a bond to one of its atoms is too low, by up to about half where that atom is much the lighter. Reactants and products are each at their lowest found, and apart, from runs that aren't among those timed here. Free molecules and solids were relaxed in rev-vdW-DF2 too, in cells and meshes of their own, and each method has one cutoff for them and the slab. Atoms count as bonded within 1.22 times the sum of their covalent radii plus 0.1 Å, and hollows of different stacking aren't told apart.", "search": "The learned potential PET-MAD began 18 scans and 40 guesses with the bonds half made, and refined the lowest, which it also tried at 24 other places. Another learned potential climbed from 32 copies of the lowest tops. DFT tried 4 of the lowest paths, and a lower one may exist. Moves between sites and conformers are taken to be faster than the step. One calculator jumped between all these structures, which is the likely cause of any warning on its trajectory's energy.", "known_errors": ["Against 15 barriers of small molecules on Ru, Rh, Ir and NiAl, derived from measurements (three are those of functionals that match molecular beams, one of them RPBE), the mean absolute error was 0.41 eV (46% of the mean size) in rev-vdW-DF2, 0.50 (55%) in r²SCAN+rVV10, 0.35 (39%) in optB88-vdW and 0.16 (18%) in RPBE. On average rev-vdW-DF2 put the 7 from the gas 0.56 eV (77%) too low, the 5 splittings on the surface 0.29 eV (31%) too low and the 3 recombinations 0.28 eV (22%) too high. In rev-vdW-DF2, 29 differences between them of over 0.2 eV (0.87 on average) were 58% off, and 86% had the right sign. So rev-vdW-DF2 missed our pass mark (0.2 eV and 25%, with differences under 50% off and 85% right in sign). RPBE met it. Trends between faces are barely tested. No measured case had a halogen, a precursor or a large ligand, or was on Mo or a silicide.", "In all 26 whole reactions that were checked against tabulated enthalpies (of metal halides, carbonyls and RuO₄), all four methods put the way from the gaseous precursor to the film too far uphill, by a mean 1.6 to 1.9 eV a molecule (47% to 57% of the mean size). Their spread doesn't show this error, and how it's shared among the steps is unknown.", "A random 162 steps were searched again on PET-MAD alone, about three times as hard and from another seed. In rev-vdW-DF2 its top was over 0.1 eV lower (about 14% of a typical barrier) in 24, and that much higher in 11. Only 10 of the lower ones were converged saddles that lead to the products, and those were at most 0.5 eV lower.", "As a test of the program alone, VASP made r²SCAN+rVV10 single points on the same structures for 1099 steps of smaller fragments without spin. Its barriers differed from our DFT code's by a mean 0.004 eV (0.6% of their mean size), and by at most 0.03."], "outcome": "The top is a saddle that was converged on DFT's forces, with a negative curvature along its mode. DFT relaxations from its two sides gave the structures before and after it. Those could stop at 0.05 eV/Å, so either may be a shelf and no true minimum.", "top_above_the_reactants_eV": {"rev-vdW-DF2": 1.01, "r²SCAN+rVV10": 0.98, "optB88-vdW": 1.04, "RPBE": 1.04, "range": "0.06 eV, 6% of their mean size (0.06 eV without RPBE)"}, "top_above_the_free_molecule_eV": {"rev-vdW-DF2": -1.07, "r²SCAN+rVV10": -1.17, "optB88-vdW": -1.07, "RPBE": -0.04, "range": "1.13 eV, 135% of their mean size (0.10 eV without RPBE)", "signs": "agree"}, "reaction_energy_eV": {"rev-vdW-DF2": 0.46, "r²SCAN+rVV10": 0.42, "optB88-vdW": 0.48, "RPBE": 0.43, "range": "0.06 eV, 13% of their mean size (0.06 eV without RPBE)", "signs": "agree"}, "rates": {"about": "By transition-state theory, at kT/h over the highest in free energy of the top and the two sides, with no tunnelling, diffusion or count of equivalent paths. Where two fragments meet, a constant is per site, and is to be multiplied by both coverages. The adsorbate's atoms vibrate harmonically on a rigid slab, with imaginary modes and those under 50 cm⁻¹ raised to that, which understates the entropy of what is loosely bound.", "°C": [200, 300, 400], "forward": {"rev-vdW-DF2_zero_point_change_to_the_top_eV": -0.03, "rev-vdW-DF2_prefactor_over_the_top_at_300_°C_per_s": "1.4e+12", "log10_rate_constant_per_s": {"rev-vdW-DF2": [1.7, 3.5, 4.8], "r²SCAN+rVV10": [2.1, 3.8, 5.1], "optB88-vdW": [1.4, 3.3, 4.6], "RPBE": [1.4, 3.3, 4.6], "range": [0.7, 0.5, 0.5], "range_without_RPBE": [0.7, 0.5, 0.5]}}, "backward": {"rev-vdW-DF2_zero_point_change_to_the_top_eV": -0.02, "rev-vdW-DF2_prefactor_over_the_top_at_300_°C_per_s": "3.0e+12", "log10_rate_constant_per_s": {"rev-vdW-DF2": [6.9, 7.9, 8.6], "r²SCAN+rVV10": [6.8, 7.8, 8.5], "optB88-vdW": [6.8, 7.8, 8.5], "RPBE": [6.3, 7.4, 8.1], "range": [0.6, 0.5, 0.5], "range_without_RPBE": [0.1, 0.1, 0.1]}}, "from_the_gas": {"about": "Of an ideal gas that is trapped at every collision, and then either leaves or takes this step, on 15 sites a nm².", "collisions_per_site_and_s_at_10_Pa": [5600.0, 5100.0, 4700.0], "log10_chance_per_collision": {"rev-vdW-DF2": [0.0, 0.0, 0.0], "r²SCAN+rVV10": [0.0, 0.0, 0.0], "optB88-vdW": [0.0, 0.0, 0.0], "RPBE": [-5.3, -5.2, -5.1], "range": [5.3, 5.2, 5.1], "range_without_RPBE": [0.0, 0.0, 0.0]}}}, "in_rev-vdW-DF2": {"apart": {"Al(CH3)ClI*": "Al to 2 Al and 1 Sc; Cl to 1 Sc; I to 1 Al and 1 Sc", "AlClI*": "Al to 2 Al and 1 Sc; I to 1 Sc", "CH3*": "C to 1 Al and 1 Sc; H to 1 Sc"}, "along_the_path": {"before": {"eV_against_the_top_on_the_structures_mesh": -0.81, "parting_Al1–C2_Å": 1.96, "bonded": "Al to 2 Al and 1 Sc; Cl to 1 Sc; I to 1 Sc"}, "top": {"eV_against_the_top_on_the_structures_mesh": 0.0, "parting_Al1–C2_Å": 2.4, "bonded": "Al to 2 Al and 1 Sc; C to 1 Al; I to 1 Sc"}, "after": {"eV_against_the_top_on_the_structures_mesh": -0.58, "parting_Al1–C2_Å": 4.45, "bonded": "Al to 2 Al and 1 Sc; C to 1 Al and 1 Sc; H to 1 Sc; I to 1 Sc"}}, "at_the_top": {"bonds_to_the_slab_Å": {"Al1–Al(s)": [2.59, 2.74], "Al1–Sc(s)": [3.05], "C2–Al(s)": [2.2], "I7–Sc(s)": [3.06]}, "own_bonds_Å": {"Al1–C2": 2.4, "C2–H3": 1.1, "C2–H4": 1.12, "C2–H5": 1.12, "Al1–Cl6": 2.14, "Al1–I7": 2.63}, "bader_charge_e": -1.19, "bader_charges_e": {"Al1": 1.11, "C2": -0.8, "H3": 0.04, "H4": 0.01, "H5": -0.05, "Cl6": -0.81, "I7": -0.69}, "work_function_eV": {"clean": 4.43, "with_it": 4.68}, "d_band_centre_of_the_bonded_atoms_when_clean_eV": 1.95, "largest_move_of_a_slab_atom_Å": 0.17, "wavenumbers_cm-1": "162i 26 37 57 68 83 130 151 191 210 270 333 480 603 631 1229 1343 1404 2768 2817 2980", "structure_Å": "Al1 0.00 0.00 2.08; C2 -2.09 -1.16 2.04; H3 -2.83 -0.47 2.47; H4 -1.39 -1.43 2.86; H5 -2.60 -2.16 1.98; Cl6 1.03 -1.00 3.68; I7 -0.74 2.37 2.97; Sc(s) -0.28 2.16 -0.05; Al(s) -1.79 -0.32 0.03; Al(s) 1.26 -0.32 -0.16"}}, "notes": ["No barrier was sought between the gas and its adsorbed state."], "run_times": ["a search for a fragment's poses with the learned potential PET-MAD (71 atoms): 559 s on 16 vCPUs (AMD EPYC).", "a search for a step's saddles with the learned potential PET-MAD (71 atoms): 1,035 s on 16 vCPUs (AMD EPYC).", "rev-vdW-DF2 search for a saddle and its ends in our DFT code, with the learned potential PET-MAD choosing the steps, 2 runs (71 atoms): 435 to 955 s each on 16 vCPUs (AMD EPYC).", "rev-vdW-DF2 relaxation of a slab in our DFT code (64 atoms): 17 s on 16 vCPUs (AMD EPYC).", "rev-vdW-DF2 single point on a slab in our DFT code, with a search for lower electronic states, 3 runs (64 to 71 atoms): 14 to 209 s each on 16 vCPUs (AMD EPYC).", "r²SCAN+rVV10 single point on a slab in our DFT code, with a search for lower electronic states, 2 runs (64 to 71 atoms): 59 to 161 s each on 16 vCPUs (AMD EPYC).", "optB88-vdW single point on a slab in our DFT code, with a search for lower electronic states, 2 runs (64 to 71 atoms): 23 to 40 s each on 16 vCPUs (AMD EPYC).", "RPBE single point on a slab in our DFT code, with a search for lower electronic states, 2 runs (64 to 71 atoms): 12 to 37 s each on 16 vCPUs (AMD EPYC).", "searches for saddles and their ends with a learned potential, and not DFT (71 atoms): 17 s on one shared H100.", "rev-vdW-DF2 force constants of an adsorbate by finite differences in our DFT code, 2 runs (71 atoms): 250 to 334 s each on 16 vCPUs (AMD EPYC)."]}